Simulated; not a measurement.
{"series": "In (in place of Cu) paired with another guest in Cu", "what_changes": "the other guest", "about": "These values are gathered from the members' own records, and the series may have further members that aren't given here. A pair of members is compared in the methods that have both. The methods disagree on it if two put it in opposite orders, each by more than any stated margin, and it's otherwise too close to tell if one is within that margin. Signs are counted likewise. A percentage is null where the mean size is within the margin. Agreement between methods doesn't show that they're right.", "quantities": [{"quantity": "the greatest binding energy among the forms calculated, positive where the two attract, in eV", "methods_and_checks": ["Plane-wave PAW DFT in VASP 6.6.1, at 0 K and with no zero-point energy, in one periodic supercell of the ideal crystal. The learned potential PET-MAD proposed starts, and r²SCAN relaxed them. PBEsol and RPBE are single points on those structures, scaled to each one's own volume, and might themselves prefer others. All three share r²SCAN's corrections for a denser k-mesh and for elastic images. Against five measured pairs of substitutional metals in Cu and Ag, r²SCAN's mean error is 0.03 eV (29%), and it missed our mark on their differences, so close members may be out of order. It binds six measured pairs with interstitial guests in Nb and Ta 8 to 80% too weakly, which met our mark for two interstitials, and missed it for an interstitial with a substitutional guest. Compounds haven't been checked. In three tests in Al and Cu, a larger cell moved r²SCAN's values by 0.001 to 0.08 eV (2 to 60%)."], "members": [{"member": "Pd (in place of Cu)", "note": "r²SCAN's are 2.63 Å apart.", "r²SCAN": 0.088, "PBEsol": 0.085, "RPBE": 0.101}, {"member": "Pt (in place of Cu)", "note": "r²SCAN's are 2.66 Å apart.", "r²SCAN": 0.036, "PBEsol": 0.029, "RPBE": 0.057}, {"member": "Rh (in place of Cu)", "note": "r²SCAN's are 2.63 Å apart.", "r²SCAN": 0.138, "PBEsol": 0.128, "RPBE": 0.16}], "agreement": {"margin": 0.02, "all methods": {"on_each_member's_sign": {"agree": 3, "disagree": 0}, "on_each_pair's_order": {"agree": 3, "disagree": 0}}, "PBEsol against r²SCAN": {"on_each_member's_sign": {"agree": 3, "disagree": 0}, "on_each_pair's_order": {"agree": 3, "disagree": 0}, "mean_difference": -0.00667, "mean_absolute_difference_as_percent_of_the_mean_size": 7.6, "mean_absolute_difference_in_changes_between_members_as_percent_of_their_mean_size": 6.9}, "RPBE against r²SCAN": {"on_each_member's_sign": {"agree": 3, "disagree": 0}, "on_each_pair's_order": {"agree": 3, "disagree": 0}, "mean_difference": 0.0187, "mean_absolute_difference_as_percent_of_the_mean_size": 21.4, "mean_absolute_difference_in_changes_between_members_as_percent_of_their_mean_size": 8.8}}}, {"quantity": "the binding energy of the closest form calculated (r²SCAN's lowest of any within 0.15 Å of the least distance), positive where the two attract, in eV", "methods_and_checks": ["Plane-wave PAW DFT in VASP 6.6.1, at 0 K and with no zero-point energy, in one periodic supercell of the ideal crystal. The learned potential PET-MAD proposed starts, and r²SCAN relaxed them. PBEsol and RPBE are single points on those structures, scaled to each one's own volume, and might themselves prefer others. All three share r²SCAN's corrections for a denser k-mesh and for elastic images. Against five measured pairs of substitutional metals in Cu and Ag, r²SCAN's mean error is 0.03 eV (29%), and it missed our mark on their differences, so close members may be out of order. It binds six measured pairs with interstitial guests in Nb and Ta 8 to 80% too weakly, which met our mark for two interstitials, and missed it for an interstitial with a substitutional guest. Compounds haven't been checked. In three tests in Al and Cu, a larger cell moved r²SCAN's values by 0.001 to 0.08 eV (2 to 60%)."], "members": [{"member": "Pd (in place of Cu)", "note": "r²SCAN's are 2.63 Å apart.", "r²SCAN": 0.088, "PBEsol": 0.085, "RPBE": 0.101}, {"member": "Pt (in place of Cu)", "note": "r²SCAN's are 2.66 Å apart.", "r²SCAN": 0.036, "PBEsol": 0.028, "RPBE": 0.057}, {"member": "Rh (in place of Cu)", "note": "r²SCAN's are 2.63 Å apart.", "r²SCAN": 0.138, "PBEsol": 0.128, "RPBE": 0.16}], "agreement": {"margin": 0.02, "all methods": {"on_each_member's_sign": {"agree": 3, "disagree": 0}, "on_each_pair's_order": {"agree": 3, "disagree": 0}}, "PBEsol against r²SCAN": {"on_each_member's_sign": {"agree": 3, "disagree": 0}, "on_each_pair's_order": {"agree": 3, "disagree": 0}, "mean_difference": -0.007, "mean_absolute_difference_as_percent_of_the_mean_size": 8.0, "mean_absolute_difference_in_changes_between_members_as_percent_of_their_mean_size": 6.9}, "RPBE against r²SCAN": {"on_each_member's_sign": {"agree": 3, "disagree": 0}, "on_each_pair's_order": {"agree": 3, "disagree": 0}, "mean_difference": 0.0187, "mean_absolute_difference_as_percent_of_the_mean_size": 21.4, "mean_absolute_difference_in_changes_between_members_as_percent_of_their_mean_size": 8.8}}}]}